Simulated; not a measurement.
{"material": "amorphous Si₆₈N₂₄O₈ at 2.502 g/cm³", "nominal_atomic_percent": {"N": 24.0, "O": 8.0, "Si": 68.0}, "how_its_cells_were_made": "Learned potentials (NEPs) cooled 6 melts of about 100 atoms (starting temperature 3100 to 3900 K) at 5.4 to 27 K/ps, at the stated density. Of several coolings of each, the amorphous one of lowest energy was annealed by the learned potential PET-MAD. The amorphous ones were 6 from NEP89. VASP, in r²SCAN+rVV10 without spin, then relaxed each glass's atoms at 0 K. Springs hindered gas molecules from forming while it was hot. The density is an input. So fast a quench leaves far more dangling bonds than a real film has, and the composition may really crystallise or unmix.", "cell": "Number 4 of 6. One cell's values scatter about the glass's.", "atoms_in_the_cell": {"N": 24, "O": 8, "Si": 68}, "structure": {"method": "A learned potential's quench, last relaxed in r²SCAN+rVV10 by our DFT code.", "cubic_cell_side_angstrom": 11.636, "positions_angstrom": {"N": [[2.18, 8.27, 1.77], [7.29, 10.98, 5.36], [7.56, 1.2, 7.54], [5.05, 4.39, 9.46], [10.18, 4.54, 9.68], [2.76, 4.09, 7.59], [6.18, 4.65, 4.38], [5.37, 3.09, 6.85], [9.1, 1.61, 10.15], [7.22, 2.13, 4.99], [0.87, 1.95, 6.43], [9.76, 0.64, 5.84], [7.13, 3.22, 11.38], [0.03, 4.95, 7.12], [9.92, 3.34, 0.82], [0.79, 3.09, 8.96], [4.15, 8.82, 11.23], [7.66, 3.57, 8.84], [2.9, 1.31, 8.31], [6.59, 10.73, 11.58], [4.96, 0.3, 6.87], [10.01, 2.7, 7.61], [4.11, 11.12, 10.1], [5.54, 1.74, 9.32]], "O": [[9.53, 7.79, 9.18], [7.99, 5.96, 10.32], [9.97, 6.33, 2.43], [9.88, 7.33, 0.07], [7.62, 8.43, 10.99], [7.3, 8.17, 7.99], [8.61, 5.84, 7.77], [9.43, 8.02, 6.48]], "Si": [[6.12, 4.11, 0.91], [6.13, 0.07, 1.41], [10.54, 10.16, 10.73], [11.62, 9.04, 4.38], [3.93, 1.19, 9.75], [3.85, 7.29, 10.24], [2.87, 0.22, 3.67], [5.76, 10.56, 6.17], [4.05, 9.95, 4.55], [4.49, 4.34, 7.74], [10.61, 0.71, 10.12], [0.89, 5.67, 0.15], [3.93, 8.41, 1.39], [2.57, 6.51, 5.72], [5.78, 6.37, 4.4], [2.1, 8.76, 5.44], [8.58, 4.96, 9.16], [10.03, 7.37, 5.06], [4.21, 8.06, 8.08], [10.93, 4.0, 11.2], [8.51, 6.73, 3.27], [10.76, 2.06, 6.17], [2.42, 9.55, 7.65], [8.34, 10.38, 4.11], [3.2, 0.08, 7.1], [10.66, 11.23, 4.69], [2.83, 4.34, 0.72], [8.29, 0.93, 2.0], [1.4, 5.35, 4.07], [8.19, 2.66, 3.62], [10.56, 0.53, 2.51], [10.92, 7.02, 1.3], [8.59, 2.33, 0.09], [0.55, 8.88, 2.07], [6.31, 3.23, 9.84], [7.52, 8.79, 2.57], [1.37, 0.49, 5.52], [1.57, 6.83, 9.82], [4.5, 6.27, 2.19], [4.66, 5.2, 11.01], [2.91, 10.19, 10.98], [5.84, 1.58, 7.63], [1.96, 3.46, 2.76], [1.88, 2.58, 7.75], [7.25, 4.65, 2.94], [2.79, 1.98, 11.63], [8.62, 2.18, 8.52], [0.09, 10.91, 1.02], [4.72, 6.38, 6.55], [5.5, 10.13, 10.37], [8.01, 9.74, 0.31], [1.66, 5.51, 7.6], [4.9, 2.13, 1.49], [2.2, 6.55, 2.23], [8.77, 7.36, 10.57], [5.33, 9.77, 2.6], [10.27, 3.43, 4.34], [5.78, 3.13, 5.14], [8.02, 0.85, 5.92], [3.97, 2.27, 3.61], [1.07, 9.22, 9.68], [8.72, 7.47, 7.8], [11.05, 3.88, 8.33], [6.13, 9.3, 8.17], [0.67, 2.28, 10.51], [11.11, 5.32, 5.45], [11.07, 2.81, 2.21], [2.31, 11.61, 1.22]]}}, "density": {"method": "It's an input.", "g_per_cm3": 2.5}, "pressure": {"method": "The static pressure at that density, in r²SCAN+rVV10 by our DFT code.", "known_error": "It was within 1.5 GPa of VASP's in 19 films. It depends on the quench, and isn't a prediction of a deposited film's stress.", "gpa": -2.1}, "thermal_conductivity": {"method": "Calculated by the harmonic theory of Allen and Feldman, in r²SCAN+rVV10 without spin, by our plane-wave PAW DFT code. That relaxed the cell's atoms again at its volume, to 0.003 eV/Å, and found its force constants by perturbation theory, at 500 eV and the k-point (¼, ¼, ¼). They were interpolated to 4×4×4 wavevectors. The long-ranged forces of the Born charges are left out in this cell, where the filled and empty levels at that k-point, which may be a defect's, lie within 0.5 eV, and the levels there are smeared by 0.05 eV. A mode's diffusivity sums its couplings to the others by the heat flux, and we gave that sum's delta function a Gaussian's standard deviation of 1.3 meV, which is four spacings of the lower half of the modes. The modes have Bose–Einstein statistics, and the structure is frozen at every temperature. Anharmonicity, the long free paths of sound waves, any electrons' heat and a film's interfaces are left out.", "known_error": "It failed its check, and can read far too low. For 17 films of silicon nitride, silicon and carbon at room temperature, it gave a median 0.7 of the measured value, and 0.4 to 1.0 for eight in ten. It told them apart no better than one constant does. Hydrogenated silicon came out at a third of the measured value, and a bulk diamond-like carbon at under a tenth. Three carbon films read 0.8 to 1.5 at room temperature, and 0.4 to 0.9 at 100 K.", "cautions": ["Some of these results are doubtful; see the notes after them."], "at_300_k_w_per_m_k": 0.753, "along_x_y_and_z_at_300_k_w_per_m_k": [0.809, 0.68, 0.772], "by_temperature_w_per_m_k": {"100 K": 0.411, "150 K": 0.565, "200 K": 0.658, "250 K": 0.716, "300 K": 0.753, "400 K": 0.797, "500 K": 0.82, "600 K": 0.834}, "notes_on_the_results": {"cautions": ["In this cell, halving or doubling the Gaussian changes the value at 100 K by 11%."]}}, "run_times": ["r²SCAN+rVV10 relaxation, perturbation theory and Allen–Feldman sums in our DFT code (100 atoms): 583 s on 16 vCPUs (AMD EPYC)."]}